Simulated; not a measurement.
{"formula": "Cr5SiB2", "space_group": "I4/mcm", "property": "Bader charges", "method": {"name": "r²SCAN, with Bader's analysis of the density", "program": "our DFT code", "known_error": "In our tests on over 100 crystals, our DFT code's and VASP's mean charges of an element differed by 0.01 e in the median, and by about 0.3 e at most, in perchlorates, where our DFT code's match a calculation with all the electrons."}, "notes": ["A Bader charge is not an oxidation state: in a salt it's usually smaller, and in an alloy it also counts how the atoms share the space.", "Our own script averages the atoms' charges, and gives any maximum of the density on a bond between two like atoms of a non-metal or metalloid to those atoms.", "Electrons between the atoms, as in an electride, count as an atom's unless the density has a maximum there.", "The remaining notes are on the crystal's structure and ground state.", "r²SCAN puts the magnetic metals Cr, Fe and Co too low in energy beside many of their compounds, so one that has been made can seem unstable, most of all where that element is among its competing phases.", "r²SCAN can give a metal moments that are too large, or that the real one lacks, and can choose the wrong order."], "values": {"mean_charges_e": {"Cr": 0.66, "Si": -1.08, "B": -1.12}, "mean_basin_volumes_Å3": {"Cr": 10.0, "Si": 15.1, "B": 9.3}}, "structure": {"cell": {"a": 5.675, "c": 10.379}, "sites": [["Cr", "4c", 0, 0, 0], ["Cr", "16l", 0.1695, 0.6695, 0.1358], ["Si", "4a", 0, 0, 0.25], ["B", "8h", 0.3821, 0.8821, 0]], "relaxed_in": "r²SCAN", "starting_structure": "a calculated one from the Materials Project"}, "ground_state": {"method": "r²SCAN", "program": "our DFT code", "energy_above_hull_meV_per_atom": 27, "magnetic_order": "antiferromagnetic"}, "run_times": {"this_property": ["Our DFT code, r²SCAN single point with Bader charges (32 atoms, 294 k-points, spin-polarised): 96 s on 16 vCPUs (AMD EPYC)."]}}